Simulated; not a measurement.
{"series": "Capture at the levels of Mg_Si–v_Si in 4H-SiC", "what_changes": "the charge", "about": "These values are gathered from the members' own records, and the series may have further members that aren't given here. A pair of members is compared in the methods that have both. The methods disagree on it if two put it in opposite orders, each by more than any stated margin, and it's otherwise too close to tell if one is within that margin. Signs are counted likewise. A percentage is null where the mean size is within the margin. Agreement between methods doesn't show that they're right.", "quantities": [{"quantity": "the level above the valence band, in eV", "methods_and_checks": ["DFT, in supercells of 120 to 224 sites, with the screened hybrid HSE06, r²SCAN with 1/ε∞ of exact exchange (DD-r²SCAN), the middle-range hybrid HISS and plain r²SCAN. Each has its own band edges and its own curves, along the line between the two charges' minima. A small v is a vacancy. HSE06's levels passed their lab check, missing 55 measured ones, mostly in Si, Ge and GaN, by 0.13 eV on average (10% of the gap), while HISS's and r²SCAN's failed it. HSE06's differences within a host missed by 0.14 eV, nearly their own mean size, its only three in oxides were about 0.4 eV too shallow, and no gate oxide or silicon nitride was checked."], "members": [{"member": "(+1/0)", "note": "It lies on the quasi-cubic site of Si and the quasi-cubic site of Si. Its own record has further notes. The search for starts, in HSE06 or r²SCAN, met a state well under its own lowest Mg_Si–v_Si(0), at this charge or another, in which the host had rearranged further or another defect had formed. That state wasn't taken as a start.", "HSE06": 0.33, "DD-r²SCAN": 0.49, "r²SCAN": 0.08}, {"member": "(-1/-2)", "note": "It lies on the quasi-cubic site of Si and the quasi-cubic site of Si. Its own record has further notes. The search for starts, in HSE06 or r²SCAN, met a state well under its own lowest Mg_Si–v_Si(-1), at this charge or another, in which the host had rearranged further or another defect had formed. That state wasn't taken as a start. The search for starts, in HSE06 or r²SCAN, met a state well under its own lowest Mg_Si–v_Si(-2), at this charge or another, in which the host had rearranged further or another defect had formed. That state wasn't taken as a start.", "HSE06": 1.71, "HISS": 2.11}, {"member": "(-2/-3)", "note": "It lies on the hexagonal site of Si and the quasi-cubic site of Si. Its own record has further notes. The search for starts, in HSE06 or r²SCAN, met a state well under its own lowest Mg_Si–v_Si(-2), at this charge or another, in which the host had rearranged further or another defect had formed. That state wasn't taken as a start. The search for starts, in HSE06 or r²SCAN, met a state well under its own lowest Mg_Si–v_Si(-3), at this charge or another, in which the host had rearranged further or another defect had formed. That state wasn't taken as a start.", "HSE06": 2.16, "DD-r²SCAN": 2.33, "HISS": 2.59, "r²SCAN": 1.77}]}, {"quantity": "the mean of the two charges' relaxation energies, in eV", "methods_and_checks": ["DFT, in supercells of 120 to 224 sites, with the screened hybrid HSE06, r²SCAN with 1/ε∞ of exact exchange (DD-r²SCAN), the middle-range hybrid HISS and plain r²SCAN. Each has its own band edges and its own curves, along the line between the two charges' minima. A small v is a vacancy. These missed their lab check: 20 in HSE06, mostly in GaN, were too large by 0.17 eV on average (53% of their mean), as an offset and not a factor, though changes within a host were good to 28%."], "members": [{"member": "(+1/0)", "note": "It lies on the quasi-cubic site of Si and the quasi-cubic site of Si. Its own record has further notes. In DD-r²SCAN and r²SCAN Mg_Si–v_Si(0) changes its electronic state on the way to the conduction band, probably as its remaining hole hops to the carrier's atom.", "HSE06": 0.37, "DD-r²SCAN": 0.39, "HISS": 0.49, "r²SCAN": 0.26}, {"member": "(-1/-2)", "note": "It lies on the quasi-cubic site of Si and the quasi-cubic site of Si. Its own record has further notes. In HSE06 and HISS Mg_Si–v_Si(-2) changes its electronic state on the way to the conduction band, probably as its remaining hole hops to the carrier's atom.", "HSE06": 0.42, "HISS": 0.59}, {"member": "(-2/-3)", "note": "It lies on the hexagonal site of Si and the quasi-cubic site of Si. Its own record has further notes.", "HSE06": 0.24, "DD-r²SCAN": 0.25, "HISS": 0.29, "r²SCAN": 0.22}], "agreement": {"margin": 0.03, "all methods": {"on_each_member's_sign": {"disagree": 0}, "on_each_pair's_order": {"disagree": 0}}, "HISS against HSE06": {"on_each_member's_sign": {"disagree": 0}, "on_each_pair's_order": {"disagree": 0}, "mean_difference": 0.113, "mean_absolute_difference_as_percent_of_the_mean_size": 33.0, "mean_absolute_difference_in_changes_between_members_as_percent_of_their_mean_size": 66.7}, "DD-r²SCAN against HSE06": {"on_each_member's_sign": {"disagree": 0}, "on_each_pair's_order": {"disagree": 0}, "mean_difference": 0.015, "mean_absolute_difference_as_percent_of_the_mean_size": 4.9, "mean_absolute_difference_in_changes_between_members_as_percent_of_their_mean_size": 7.7}, "r²SCAN against HSE06": {"on_each_member's_sign": {"disagree": 0}, "on_each_pair's_order": {"disagree": 0}, "mean_difference": -0.065, "mean_absolute_difference_as_percent_of_the_mean_size": 21.3, "mean_absolute_difference_in_changes_between_members_as_percent_of_their_mean_size": 69.2}}}, {"quantity": "the classical barrier to capturing an electron, in eV, where the level is in the gap and the curves give one under 2.5", "methods_and_checks": ["DFT, in supercells of 120 to 224 sites, with the screened hybrid HSE06, r²SCAN with 1/ε∞ of exact exchange (DD-r²SCAN), the middle-range hybrid HISS and plain r²SCAN. Each has its own band edges and its own curves, along the line between the two charges' minima. A small v is a vacancy. These missed their lab check: half of 16 in HSE06 were 0.12 to 2.3 eV where the measured activation energy is under 0.09, so a high one doesn't show that the real capture is slow."], "members": [{"member": "(+1/0)", "note": "It lies on the quasi-cubic site of Si and the quasi-cubic site of Si. Its own record has further notes. HSE06's is over 2.5."}, {"member": "(-1/-2)", "note": "It lies on the quasi-cubic site of Si and the quasi-cubic site of Si. Its own record has further notes. HSE06's and HISS's rest on an extended curve. In HSE06 and HISS Mg_Si–v_Si(-2) changes its electronic state on the way to the conduction band, probably as its remaining hole hops to the carrier's atom."}, {"member": "(-2/-3)", "note": "It lies on the hexagonal site of Si and the quasi-cubic site of Si. Its own record has further notes."}]}, {"quantity": "the classical barrier to capturing a hole, in eV, where the level is in the gap and the curves give one under 2.5", "methods_and_checks": ["DFT, in supercells of 120 to 224 sites, with the screened hybrid HSE06, r²SCAN with 1/ε∞ of exact exchange (DD-r²SCAN), the middle-range hybrid HISS and plain r²SCAN. Each has its own band edges and its own curves, along the line between the two charges' minima. A small v is a vacancy. These missed their lab check: half of 16 in HSE06 were 0.12 to 2.3 eV where the measured activation energy is under 0.09, so a high one doesn't show that the real capture is slow."], "members": [{"member": "(+1/0)", "note": "It lies on the quasi-cubic site of Si and the quasi-cubic site of Si. Its own record has further notes. HISS's rests on an extended curve.", "HSE06": 0.0, "DD-r²SCAN": 0.03, "HISS": 0.01, "r²SCAN": 0.03}, {"member": "(-1/-2)", "note": "It lies on the quasi-cubic site of Si and the quasi-cubic site of Si. Its own record has further notes. HSE06's and HISS's rest on an extended curve."}, {"member": "(-2/-3)", "note": "It lies on the hexagonal site of Si and the quasi-cubic site of Si. Its own record has further notes. HSE06's is over 2.5."}]}]}